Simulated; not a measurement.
{"formula": "NbAuZnGa", "space_group": "Pmmm", "property": "optical response and colour of a metal", "method": {"name": "r²SCAN", "program": "dft", "known_error": "In our tests on 21 metals, its reflectance near 633 nm missed the measured one by 4 percentage points in the median, but by 19 to 28 in copper, TiN and AuAl₂, and in an earlier test by 38 in VN."}, "notes": ["The spectrum is that of independent particles, without local fields or spin–orbit coupling. The free electrons' damping isn't calculated, but taken as 0.1 eV. The transitions between bands are smeared by 0.1 eV, and their lifetimes, which would smooth peaks and dips, are left out.", "A reflectance is a flat surface's at normal incidence, and the colour is that of its mirror reflection in daylight. They and ε are means over polarisations. The film is free-standing and has that mean ε, and the sunlight is AM1.5G. The sphere is far smaller than the wavelength, and a value for a range is a mean over photon energy. The dip is the lowest clear local minimum from 390 to 750 nm, and its place is only rough.", "r²SCAN puts the filled d bands of Au too high, so any transitions from them begin too low, in a true metal by some tenths of an eV.", "The lowest plasmon is taken as the first energy at which ε₁ rises through zero with an ε₂ under 2, or under 5 if that zero is sharp. The strongest peak of energy loss can lie far higher. Over 8 eV ε₁ often grazes zero, so the plasmon can be many eV wide, and another zero could have counted. Its energy hasn't been tested against measurement."], "structure": {"cell": {"a": 3.788, "b": 3.991, "c": 4.239}, "sites": [["Nb", "1a", 0, 0, 0], ["Au", "1g", 0, 0.5, 0.5], ["Zn", "1d", 0.5, 0, 0.5], ["Ga", "1f", 0.5, 0.5, 0]], "relaxed_in": "r²SCAN", "starting_structure": "a calculated one from the Alexandria database"}, "values": {"unscreened_plasma_energy_of_free_electrons_eV": 4.44, "least_unscreened_plasma_energy_over_polarisations_eV": 3.9, "polarisation_of_plasmon_and_onset": "along a", "lowest_plasmon_eV": 14.82, "interband_onset_eV": null, "reflectance_percent": {"450 nm": 44, "550 nm": 42, "633 nm": 43, "650 nm": 43}, "permittivity_at_633_nm": {"ε1": 6.1, "ε2": 15}, "dip_in_reflectance": {"wavelength_nm": 550, "reflectance_percent": 42}, "interband_ε2": {"0.5 eV": 25, "0.75 eV": 23, "1 eV": 20, "1.25 eV": 16, "1.5 eV": 16, "2 eV": 14, "3 eV": 14, "5 eV": 12}, "colour_CIELAB": {"L*": 71, "a*": 1, "b*": -2, "C*": 2}, "sunlight_absorbed_by_an_opaque_piece_percent": 51, "daylight_through_a_10_nm_film_percent": 31, "width_of_hyperbolic_range_eV": 0.0, "absorption_of_a_small_sphere_in_water_um2_per_um3": {"400 to 700 nm": 12, "700 to 1350 nm": 7.0}, "mean_interband_ε2_from_800_to_2500_nm": 20}, "ground_state": {"method": "r²SCAN", "program": "dft", "energy_above_hull_meV_per_atom": 59, "magnetic_order": "none"}, "notes_on_the_results": {"notes": ["The free electrons' plasma energy is 4.44 eV (4.7 along a, 4.7 along b and 3.9 along c). The plasmon is given for light polarised along a, where the crystal conducts best. That polarisation's ε₁ first rises through zero at 1.06 eV, but with an ε₂ of 15 that is too damped to count as a plasmon. The lowest zero that is sharp, or has little loss, is the plasmon at 14.82 eV.", "Up to 8 eV, the mean ε₂ of the transitions between bands has a local peak of 17 at 3.6 eV. For light polarised along a, the ε₂ of the transitions between bands is already over 1 at 0.3 eV, the lowest energy that is looked at, so no onset is given. A clear window, in which it stays under 1 just above the plasmon, is looked for only where the plasmon lies under 5 eV.", "At 633 nm, by axis, ε is 6.8 + 12i along a, 4.7 + 12i along b and 6.7 + 20i along c. Depending on the polarisation, it reflects 39% along a, 40% along b and 50% along c, a contrast of 11 points.", "The absorption of a small sphere of it in water has no strong, clear peak between 0.5 and 5 eV, but rises to 41 μm² per μm³ by 5 eV. The sphere's plasmon needs ε₁ near −3.5 and a small ε₂.", "From 4.44 eV to 5.42 eV, ε₁ is negative for one polarisation and positive for another, and that is the widest of several such stretches. But to count as hyperbolic it has to be larger in size than ε₂ in both, and no such range is 0.05 eV wide. Within that stretch it comes nearest at 5.05 eV, where ε is −3.5 + 13i along a, 2.7 + 10i along b and −0.07 + 12i along c."]}, "run_times": {"this_property": ["r²SCAN single point with independent-particle optics (4 atoms, 896 k-points, 448-point k-mesh for the optics, 55 bands, k·p interpolation between the k-points): 51 s on 4 vCPUs (Intel Xeon)."]}}